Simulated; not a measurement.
{"formula": "LaPdIn4", "space_group": "Cmcm", "property": "phonon-limited electrical resistivity", "method": {"name": "Harmonic phonons and their coupling to the electrons by linear response in r²SCAN, without spin–orbit coupling, and then the Boltzmann equation, whose result our own script scales to the converged plasma energy", "program": "dft", "known_error": "In our tests it gave 0.35 to 1.6 times the measured resistivities of 37 compounds, and typically 0.85 times."}, "notes": ["The mesh of phonons stands for a supercell 13 Å wide. The electrons' smearing of 0.4 eV, with which the phonons were calculated, can hide a weak charge-density wave. For the sums over the Fermi surface, the phonons and their coupling were interpolated onto a much denser mesh.", "The resistivity that is given without an axis is the inverse of the conductivity's mean over directions, the mean free path is a mean too, and the plasma energy a root mean square.", "The mean free path isn't scaled to the converged plasma energy, and its convergence with the mesh for the Fermi surface wasn't checked. With an eighth of the points on the mesh for the Fermi surface, the resistivity comes out within 1%, and the wire's differs by under 1%. The full mesh's density of states is within 3% of the converged one. The phonons' own mesh wasn't refined. At q = (0, 0, 0.5), q = (0, 1, 0), q = (0.5, 0.5, 0) and q = (0.5, 0.5, 0.5) in the reciprocal axes of the cell that is given, where a distortion would double the primitive cell, the phonons are merely interpolated, so an instability there could be missed.", "In our tests on 20 superconductors, λ in r²SCAN was typically 1.5 times the value inferred from experiment."], "values": {"resistivity_300K_microohm_cm": 25, "resistivity_by_axis_300K_microohm_cm": {"a": 19, "b": 36, "c": 26}, "resistivity_rise_300K_percent_per_K": 0.34, "resistivity_77K_microohm_cm": 5.4, "resistivity_of_8nm_wire_along_best_of_three_axes_300K_microohm_cm": 40, "current_weighted_mean_free_path_300K_nm": 9.0, "drude_lifetime_300K_fs": 11, "electronic_thermal_conductivity_by_wiedemann_franz_300K_W_per_m_K": 29, "plasma_energy_eV": 4.1, "plasma_energy_by_axis_eV": {"a": 4.8, "b": 3.4, "c": 4.1}, "root_mean_square_fermi_speed_1e6_m_per_s": 0.69, "states_of_both_spins_at_fermi_level_per_eV_per_atom": 0.33, "electron_phonon_coupling_lambda": 0.36, "transport_electron_phonon_coupling": 0.36, "phonon_energy_below_which_half_of_the_transport_coupling_lies_meV": 9.1, "phonon_energy_below_which_half_of_the_resistivity_at_77K_lies_meV": 8.6}, "structure": {"cell": {"a": 4.593, "b": 17.072, "c": 7.385}, "sites": [["La", "4c", 0, 0.3809, 0.25], ["Pd", "4c", 0, 0.725, 0.25], ["In", "4a", 0, 0, 0], ["In", "4c", 0, 0.5699, 0.25], ["In", "8f", 0, 0.1844, 0.05]], "relaxed_in": "r²SCAN", "starting_structure": "a calculated one from the Open Quantum Materials Database"}, "ground_state": {"method": "r²SCAN", "program": "dft", "energy_above_hull_meV_per_atom": 0, "magnetic_order": "none"}, "notes_on_the_results": {"notes": ["In μΩ cm, the resistivity is 1207 times the transport coupling, λ_tr, over the square of the plasma energy in eV, times 0.99 for how fully 300 K excites the phonons, and times 1.01 for the rest: the current favours the states that scatter least, and the bands change within kT of the Fermi level. The rise with temperature and the value at 77 K are by Ziman's formula, which at 77 K lay 10 to 80% above the full Boltzmann equation in our tests.", "The wire is a square one along a, the best of three directions at right angles, whose walls scatter every electron diffusely. Wires in other directions may differ: in our two tests on cubic metals, they gave up to 7% more in NiAl, and about twice as much in ReO₃."]}, "run_times": {"this_property": ["r²SCAN single point (12 atoms, 45 k-points): 15 s on 4 vCPUs (Intel Xeon).", "r²SCAN single point (12 atoms, 360 k-points): 9 s on 16 vCPUs (AMD EPYC).", "r²SCAN relaxation (12 atoms, 160 k-points, 3 steps): 10 s on 16 vCPUs (Intel Xeon).", "r²SCAN DFPT electron–phonon coupling with its ground state, Boltzmann resistivity and Eliashberg equations (12 atoms, 162 k-points, 6-point q-mesh, 1,296-point fine k- and q-mesh): 2.3 h on 60 vCPUs (Intel Xeon).", "Together these used 141 vCPU-hours."]}}